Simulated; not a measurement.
{"series": "CHCH2CH2C*, on the clean faces of conductors", "what_changes": "the face", "about": "These values are gathered from the members' own records, and the series may have further members that aren't given here. A pair of members is compared in the methods that have both. The methods disagree on it if two put it in opposite orders, each by more than any stated margin, and it's otherwise too close to tell if one is within that margin. Signs are counted likewise. A percentage is null where the mean size is within the margin. Agreement between methods doesn't show that they're right.", "quantities": [{"quantity": "the energy of 4 CH4(g) → CHCH2CH2C* + 5.5 H2(g), in eV", "methods_and_checks": ["Plane-wave PAW DFT. rev-vdW-DF2 made the structures and vibrations, from starts that learned potentials proposed, and r²SCAN+rVV10, optB88-vdW and RPBE are single points on those structures. optB88-vdW is close kin to rev-vdW-DF2, so their agreement shows little, and RPBE has no dispersion, so it binds large fragments too weakly. A star marks what is adsorbed. Each fragment is alone in its cell on a clean face, where a film that grows is crowded and rough. Energies are electronic, with no zero-point energy unless they say so. Against 9 binding energies of H, O and small molecules on Ru, Rh and Ir, derived from measurements, the mean absolute error was 0.33 eV (29% of the mean size) in rev-vdW-DF2, 0.49 (43%) in r²SCAN+rVV10, 0.33 (29%) in optB88-vdW and 0.29 (25%) in RPBE. In rev-vdW-DF2, all of them were too strong. RPBE's error is mostly that of NH₃ and two alkanes, which it binds too weakly or not at all. In rev-vdW-DF2, 7 differences between them of over 0.2 eV (0.61 on average) were 25% off, and 100% had the right sign. So rev-vdW-DF2 missed our pass mark (0.2 eV and 25%, with differences under 50% off and 85% right in sign). Trends between faces are barely tested. No measured case had a halogen, a precursor or a large ligand, or was on Mo or a compound."], "members": [{"member": "Ir(111)", "rev-vdW-DF2": 2.75, "r²SCAN+rVV10": 2.99, "optB88-vdW": 2.88, "RPBE": 4.25}, {"member": "Ir(211)", "rev-vdW-DF2": 2.26, "r²SCAN+rVV10": 2.47, "optB88-vdW": 2.35, "RPBE": 3.79}, {"member": "Ru(0001)", "rev-vdW-DF2": 2.59, "r²SCAN+rVV10": 2.88, "optB88-vdW": 2.76, "RPBE": 4.14}], "agreement": {"margin": 0.05, "all methods but RPBE": {"on_each_member's_sign": {"agree": 3, "disagree": 0}, "on_each_pair's_order": {"agree": 3, "disagree": 0}}, "all methods": {"on_each_member's_sign": {"agree": 3, "disagree": 0}, "on_each_pair's_order": {"agree": 3, "disagree": 0}}, "r²SCAN+rVV10 against rev-vdW-DF2": {"on_each_member's_sign": {"agree": 3, "disagree": 0}, "on_each_pair's_order": {"agree": 3, "disagree": 0}, "mean_difference": 0.247, "mean_absolute_difference_as_percent_of_the_mean_size": 9.7, "mean_absolute_difference_in_changes_between_members_as_percent_of_their_mean_size": 16.3}, "optB88-vdW against rev-vdW-DF2": {"on_each_member's_sign": {"agree": 3, "disagree": 0}, "on_each_pair's_order": {"agree": 3, "disagree": 0}, "mean_difference": 0.13, "mean_absolute_difference_as_percent_of_the_mean_size": 5.1, "mean_absolute_difference_in_changes_between_members_as_percent_of_their_mean_size": 16.3}, "RPBE against rev-vdW-DF2": {"on_each_member's_sign": {"agree": 3, "disagree": 0}, "on_each_pair's_order": {"agree": 3, "disagree": 0}, "mean_difference": 1.53, "mean_absolute_difference_as_percent_of_the_mean_size": 60.3, "mean_absolute_difference_in_changes_between_members_as_percent_of_their_mean_size": 10.2}}}]}